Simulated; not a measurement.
{"formula": "AlSnSbO6", "space_group": "P-31c", "property": "lattice thermal conductivity", "of": {"temperature_K": 600}, "method": {"name": "the phonons' Boltzmann equation with three-phonon, four-phonon and isotope scattering, and wave-like tunnelling between branches, on forces from r²SCAN", "program": "The DFT code, phono3py 4.13 and FourPhonon 1.3, with our own scripts for the force constants", "known_error": "In our test of r²SCAN near 300 K on 44 crystals that are bonded in three dimensions, it lay typically 13% above single crystals' measured values and 50% above polycrystals', and one in ten was off by a factor of 2."}, "notes": ["The conductivity is a mean over directions, for the perfect lattice as it is at 0 K, whether or not that survives to this temperature.", "The force constants were fitted to the forces in 78 randomly displaced supercells, with Born charges found by perturbation theory with r²SCAN.", "The strongest bonds set the cubic forces' share, which says little of a loosely held atom.", "The carriers' medians are weighted by the heat that each mode carries, and that of the free path needn't be the product of the other two. These medians follow whichever modes still carry the heat, so more scattering can raise them.", "Branches are counted from the lowest at each wavevector.", "The phonons' mesh has 405 wavevectors, and a listed mode's share of the heat is that of all its equivalent wavevectors together. The modes nearest Γ also stand for the longer waves that the mesh misses, so their shares, and those of the lowest frequencies, depend on the mesh.", "Tunnelling between branches is in the conductivity, and is left out of the shares of the heat and of the medians.", "The crystal is taken as perfectly ordered, and any mixing of its elements on one kind of site, as in a solid solution, would usually lower the conductivity, and greatly if their masses differ widely.", "Wavevectors q are in the reciprocal axes of the conventional cell.", "The values leave out spin–orbit coupling.", "The remaining notes are on the crystal's structure and ground state.", "The gap in r²SCAN is typically 20 to 30% too narrow, by our tests."], "values": {"conductivity_W_per_m_K": 11, "conductivity_by_axis_W_per_m_K": {"a": 10, "b": 10, "c": 11}, "isotopically_pure_conductivity_W_per_m_K": 11, "conductivity_in_100_nm_grains_W_per_m_K": 7.2, "conductivity_by_axis_within_one_100_nm_grain_W_per_m_K": {"a": 6.8, "b": 6.8, "c": 7.8}, "frequency_below_which_heat_is_carried_in_100_nm_grains_cm-1": {"50%": 121, "90%": 300}, "percent_of_heat_by_the_lowest_three_branches_in_100_nm_grains": 56, "lattice_thermal_diffusivity_mm2_per_s": 3.0, "isochoric_heat_capacity_MJ_per_m3_K": 3.51, "heat_carriers": {"median_free_path_nm": 36, "median_speed_km_per_s": 3.8, "median_lifetime_ps": 7.9, "percent_of_heat_capacity_that_carries_half_the_heat": 0.86}, "frequency_below_which_heat_is_carried_cm-1": {"50%": 97, "90%": 267}, "percent_of_heat_by_frequency_cm-1": {"0 to 50": 14, "50 to 100": 40, "100 to 150": 25, "150 to 200": 7, "200 to 250": 4, "250 to 300": 4, "300 to 350": 2, "over 350": 5}, "percent_of_heat_by_branch": {"1": 22, "2": 17, "3": 28, "4": 7, "5": 6, "6": 3, "7 to 54": 17}, "modes_that_carry_the_most_heat": [{"branch": 3, "at": "q = (1/9, 0, 0)", "equivalent_wavevectors": 6, "frequency_cm-1": 67, "speed_km_per_s": 7.6, "lifetime_ps": 22, "percent_of_heat": 7.6}, {"branch": 1, "at": "q = (1/9, 0, 1/5)", "equivalent_wavevectors": 12, "frequency_cm-1": 45, "speed_km_per_s": 3.8, "lifetime_ps": 43, "percent_of_heat": 6.2}, {"branch": 3, "at": "q = (1/9, 0, 1/5)", "equivalent_wavevectors": 12, "frequency_cm-1": 88, "speed_km_per_s": 7.3, "lifetime_ps": 10, "percent_of_heat": 5.5}, {"branch": 3, "at": "q = (0, 0, 1/5)", "equivalent_wavevectors": 2, "frequency_cm-1": 52, "speed_km_per_s": 6.7, "lifetime_ps": 52, "percent_of_heat": 4.5}, {"branch": 2, "at": "q = (1/9, 0, 1/5)", "equivalent_wavevectors": 12, "frequency_cm-1": 52, "speed_km_per_s": 4.5, "lifetime_ps": 15, "percent_of_heat": 3.0}, {"branch": 2, "at": "q = (1/9, 0, 0)", "equivalent_wavevectors": 6, "frequency_cm-1": 40, "speed_km_per_s": 4.7, "lifetime_ps": 22, "percent_of_heat": 2.9}, {"branch": 1, "at": "q = (1/9, 0, 0)", "equivalent_wavevectors": 6, "frequency_cm-1": 37, "speed_km_per_s": 4.3, "lifetime_ps": 25, "percent_of_heat": 2.7}, {"branch": 1, "at": "q = (1/9, 0, 2/5)", "equivalent_wavevectors": 12, "frequency_cm-1": 69, "speed_km_per_s": 3.8, "lifetime_ps": 18, "percent_of_heat": 2.1}], "heat_capacity_weighted_anharmonic_linewidth_percent_of_frequency": 1.6, "cubic_forces_at_classical_thermal_displacements_percent_of_harmonic": 17, "four_phonon_percent_of_heat_carrying_phonons_scattering": 4, "tunnelling_percent_of_conductivity": 6}, "structure": {"cell": {"a": 4.997, "c": 8.867}, "sites": [["Al", "2c", "1/3", "2/3", 0.25], ["Sn", "2b", 0, 0, 0], ["Sb", "2d", "2/3", "1/3", 0.25], ["O", "12i", 0.0113, 0.3521, 0.1323]], "relaxed_in": "r²SCAN", "starting_structure": "a calculated one from the Alexandria database"}, "ground_state": {"method": "r²SCAN", "program": "dft", "energy_above_hull_meV_per_atom": 42, "magnetic_order": "none"}, "notes_on_the_results": {"notes": ["The conductivity would be 4% higher without four-phonon scattering, and unchanged in the relaxation-time approximation.", "Our own correction for the longest sound waves, which phono3py's mesh samples poorly, gives 14% of the conductivity.", "The grains' walls are taken to scatter every phonon. The conductivity in grains includes 0.58 W/(m K) of tunnelling, which was calculated again with the walls' scattering added to the modes' widths. The values by axis within one grain include tunnelling.", "Tunnelling isn't calculated again for the mean values without four-phonon scattering and with one isotope of each element, but is held at 0.58 W/(m K).", "By the fitted force constants, the lowest optical mode at Γ is 154 cm⁻¹, moving the atoms mostly perpendicular to c, with 62% of its kinetic energy on Sb, 28% on O and 10% on Al; and the lowest mode of the waves that double the cell, at A, is 87 cm⁻¹, moving the atoms mostly perpendicular to c, with 36% of its kinetic energy on Sb, 33% on Sn and 25% on O. A mode can be low because its atoms are heavy, so these shares needn't show which atom is held most loosely.", "A separate calculation of its harmonic spectrum, by frozen waves, found no imaginary mode at its own wavevectors."]}, "run_times": {"this_property": ["Drawing of randomly displaced supercells: 2 s on 4 vCPUs (AMD EPYC).", "r²SCAN single point, 66 runs: from 8 s (90 atoms, 4 k-points) to 18 s (90 atoms, 2×2×2 k-mesh) on 16 vCPUs (AMD EPYC), summing to 12 min.", "r²SCAN single point, 16 runs (54 atoms): from 17 s (6 k-points) to 24 s (2×2×2 k-mesh) on 4 vCPUs (AMD EPYC), summing to 5.5 min.", "r²SCAN DFPT permittivity and Born charges with their ground state (18 atoms, 75 k-points, further k-points of its own for the field's response): 17 s on 16 vCPUs (AMD EPYC).", "phono3py and FourPhonon, phonon Boltzmann transport with three-phonon scattering and randomly sampled four-phonon processes, after a fit of force constants to given forces (18 atoms, 405 three-phonon q-points): 3.5 min on 16 vCPUs (AMD EPYC).", "Together these used 4.7 vCPU-hours."]}}